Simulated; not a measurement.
{"formula": "Sr2CuAu6Sn", "space_group": "C2/m", "property": "optical response and colour of a metal", "method": {"name": "r²SCAN", "program": "dft", "known_error": "In our tests on 21 metals, its reflectance near 633 nm missed the measured one by 4 percentage points in the median, but by 19 to 28 in copper, TiN and AuAl₂, and in an earlier test by 38 in VN."}, "notes": ["The spectrum is that of independent particles, without local fields or spin–orbit coupling. The free electrons' damping isn't calculated, but taken as 0.1 eV. The transitions between bands are smeared by 0.1 eV, and their lifetimes, which would smooth peaks and dips, are left out.", "A reflectance is a flat surface's at normal incidence, and the colour is that of its mirror reflection in daylight. They and ε are means over polarisations. The film is free-standing and has that mean ε, and the sunlight is AM1.5G. The sphere is far smaller than the wavelength, and a value for a range is a mean over photon energy.", "r²SCAN puts the filled d bands of Au too high, so any transitions from them begin too low, in a true metal by some tenths of an eV.", "The lowest plasmon is taken as the first energy at which ε₁ rises through zero with an ε₂ under 2, or under 5 if that zero is sharp."], "values": {"unscreened_plasma_energy_of_free_electrons_eV": 4.01, "least_unscreened_plasma_energy_over_polarisations_eV": 2.83, "polarisation_of_plasmon_and_onset": "in the direction in which the crystal conducts best", "lowest_plasmon_eV": null, "interband_onset_eV": null, "reflectance_percent": {"450 nm": 57, "550 nm": 62, "633 nm": 64, "650 nm": 65}, "permittivity_at_633_nm": {"ε1": -8.7, "ε2": 14}, "interband_ε2": {"0.5 eV": 65, "0.75 eV": 47, "1 eV": 39, "1.25 eV": 29, "1.5 eV": 22, "2 eV": 13, "3 eV": 6.6, "5 eV": 4.3}, "plasmonic_quality_−ε1/ε2_at_633_nm": 0.64, "colour_CIELAB": {"L*": 83, "a*": -1, "b*": 4, "C*": 4}, "sunlight_absorbed_by_an_opaque_piece_percent": 34, "daylight_through_a_10_nm_film_percent": 32, "width_of_hyperbolic_range_eV": 0.0, "absorption_of_a_small_sphere_in_water_um2_per_um3": {"400 to 700 nm": 26, "700 to 1350 nm": 4.5}, "mean_interband_ε2_from_800_to_2500_nm": 38}, "structure": {"cell": {"a": 13.107, "b": 5.589, "c": 9.019, "beta": 133.87}, "sites": [["Sr", "4i", 0.2535, 0, 0.7938], ["Cu", "2a", 0, 0, 0], ["Au", "4i", 0.242, 0, 0.3836], ["Au", "8j", 0.0002, 0.2473, 0.7604], ["Sn", "2d", 0, 0.5, 0.5]], "relaxed_in": "r²SCAN", "starting_structure": "a calculated one from the Alexandria database"}, "ground_state": {"method": "r²SCAN", "program": "dft", "energy_above_hull_meV_per_atom": 89, "magnetic_order": "none"}, "notes_on_the_results": {"notes": ["The free electrons' plasma energy is 4.01 eV (5.0 at 17° from c, 3.9 along b and 2.8 at 60° from a). The plasmon is given for light polarised in the direction in which the crystal conducts best. That polarisation's ε₁ first rises through zero at 4.38 eV, but with an ε₂ of 3.5 that is too damped to count as a plasmon. With such a loss a zero counts only if its width is under a fifth of its energy, and this one's width is 3.64 eV. That polarisation has no plasmon up to 22 eV.", "For light polarised in the direction in which the crystal conducts best, the ε₂ of the transitions between bands is already over 1 at 0.3 eV, the lowest energy that is looked at, so no onset is given.", "At 633 nm, by axis, ε is −14 + 12i along a, −6.7 + 14i perpendicular to the ab plane and −5.7 + 15i along b. Depending on the polarisation, the reflectance runs from 58 to 72%, a contrast of 14 points.", "The absorption of a small sphere of it in water has no strong, clear peak between 0.5 and 5 eV, but rises to 77 μm² per μm³ by 5 eV. The sphere's plasmon needs ε₁ near −3.5 and a small ε₂.", "From 4.32 eV to 5.57 eV, ε₁ is negative for one polarisation and positive for another, and that is the widest of several such stretches. But to count as hyperbolic it has to be larger in size than ε₂ in both, and no such range is 0.05 eV wide. Within that stretch it comes nearest at 5.04 eV, where ε is −0.85 + 4.5i nearly perpendicular to the bc plane and 0.61 + 4.2i at 7° from c."]}, "run_times": {"this_property": ["r²SCAN single point with independent-particle optics (10 atoms, 256 k-points, 128-point k-mesh for the optics, 162 bands, k·p interpolation between the k-points): 84 s on 16 vCPUs (Intel Xeon)."]}}